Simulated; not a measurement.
{"formula": "BiNb3O9", "space_group": "P2_1/m", "property": "lattice thermal conductivity", "of": {"temperature_K": 300}, "method": {"name": "harmonic phonons by finite displacements in r²SCAN", "program": "Our DFT code for the forces and phonopy 4.13 for the interpolation, with our own scripts for the force constants and sums", "known_error": "In our tests of r²SCAN, 11 of 136 crystals with a measured structure had an imaginary mode, and in 7 crystals whose lowest mode was at 20i to 73i cm⁻¹, VASP's lay within 9 cm⁻¹ of it."}, "notes": ["The vibrations are calculated without spin–orbit coupling, which can shift them with such heavy atoms."], "caution": "Some of these results are doubtful; see the notes after them.", "values": {"conductivity_W_per_m_K": null}, "structure": {"cell": {"a": 5.379, "b": 7.533, "c": 8.259, "beta": 92.17}, "sites": [["Bi", "2e", 0.0384, 0.25, 0.4396], ["Nb", "2a", 0, 0, 0], ["Nb", "4f", 0.4756, 0.0073, 0.701], ["O", "2e", 0.0887, 0.25, 0.9833], ["O", "2e", 0.3471, 0.25, 0.6593], ["O", "2e", 0.4348, 0.25, 0.3108], ["O", "4f", 0.1556, 0.5569, 0.7885], ["O", "4f", 0.2651, 0.5386, 0.4662], ["O", "4f", 0.3201, 0.552, 0.1214]], "relaxed_in": "r²SCAN", "starting_structure": "a calculated one from the Alexandria database"}, "ground_state": {"method": "r²SCAN", "program": "our DFT code", "energy_above_hull_meV_per_atom": 13, "magnetic_order": "none"}, "notes_on_the_results": {"notes": ["No conductivity was calculated, since the Boltzmann equation needs every phonon to be real.", "There are imaginary modes at 5 of the 8 wavevectors that were calculated. The lowest calculated mode is 220i cm⁻¹ at Γ. It has 57% of its kinetic energy on Nb and 43% on O, and moves the atoms mostly along b. O moves furthest. So the crystal would distort at 0 K, unless zero-point motion prevents it. Heat can make such a structure stable, which harmonic phonons can't show.", "The remaining notes are on the crystal's structure and ground state.", "Without spin–orbit coupling, a wide gap in r²SCAN of an oxide of Bi is typically within about 10% of the measured edge of absorption."]}, "run_times": {"this_property": ["Our DFT code, r²SCAN single point, 196 runs: from 14 s (26 atoms, 64 k-points) to 75 s (52 atoms, 32 k-points) on 16 vCPUs, summing to 1.9 h.", "Our DFT code, r²SCAN DFPT permittivity and Born charges with their ground state (26 atoms, 48 k-points, further k-points of its own for the field's response): 56 s on 16 vCPUs (AMD EPYC).", "phonopy, phonon spectrum and thermal properties from given force constants (26 atoms): 21 s on 4 vCPUs (Intel Xeon).", "phonopy, phonon density of states from given force constants (26 atoms): 5 s on 4 vCPUs (Intel Xeon).", "Together these used 31 vCPU-hours."]}}